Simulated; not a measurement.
{"formula": "Mg2NF", "space_group": "I4_1/amd", "property": "point defect", "of": {"defect": "interstitial Mg"}, "method": {"name": "HSE06 supercell at one k-point, with the atoms held where r²SCAN left them after a search in PBEsol, and corrected for its size", "program": "VASP 6.6.1, with our DFT code for the band gap and the permittivities, and pydefect 0.10.1 for the correction", "known_error": "This sort of defect wasn't checked systematically, but donors' levels deeper than 0.1 eV were 0.3 eV from measured ones on average, and anion vacancies' 0.5 eV."}, "notes": ["Charges from +2 to 0 were calculated, in a supercell of 72 atoms whose images lie 10.1 Å apart. There, at one mean-value k-point, away from Γ, VASP relaxed five defect structures with PBEsol, and then, with r²SCAN, the best at each charge that the defect held. A relaxation stops, often at its first step in the second functional, once it is predicted to gain under 4 meV more in the first or 8 meV in the second, and that gain is counted. One that runs out of steps may have up to 50 meV left. The size correction (after Kumagai and Oba) uses a static permittivity of 9.0 to 12.5 by axis.", "Only its likeliest places were calculated, so a lower one may have been missed. Only the nearest neighbours are listed, so longer bonds may be left out.", "The remaining notes are on the crystal's structure and ground state.", "The gap in r²SCAN is typically 20 to 30% too narrow, by our tests."], "caution": "Some of these results are doubtful; see the notes after them.", "structure": {"origin_choice": 2, "cell": {"a": 4.173, "c": 10.054}, "sites": [["Mg", "8e", 0, 0.25, 0.0874], ["N", "4a", 0, 0.75, 0.125], ["F", "4b", 0, 0.25, 0.375]], "relaxed_in": "r²SCAN", "starting_structure": "a calculated one from the Materials Project"}, "values": {"host_band_gap_eV": 3.6, "stable_charges": [2, 0], "further_charges_may_be_stable": true, "transition_levels": [{"charges": "+2/0", "above_valence_band_eV": 3.25, "below_conduction_band_eV": 0.35}]}, "ground_state": {"method": "r²SCAN", "program": "our DFT code", "energy_above_hull_meV_per_atom": 4, "magnetic_order": "none"}, "notes_on_the_results": {"notes": ["VASP then ran HSE06 on three of the defect's structures and on the perfect cell, with the atoms held. Those are the states that were stable in r²SCAN or might become so, and the hybrid hasn't tested any other charge. The valence-band top is the perfect cell's highest level, moved by r²SCAN's step from its k-point to the true top, and the gap of 3.6 eV is HSE06's by our DFT code.", "As the Fermi level rises through the gap, the defect's charge goes from +2 to 0. (+2/0) lies 3.25 eV above the valence-band top and 0.35 eV below the conduction-band bottom. It takes more than one electron at once (negative U), and there the charge +1 lies 0.16 eV higher. No negative state was found to be stable in the gap.", "Counting from the valence-band top, the study from r²SCAN's energies, in the same gap, has (+2/0) at 3.32 eV.", "At a charge of +2, it has 2 F at 1.91 Å and 2 N at 2.32 Å. At a charge of 0, it has 2 N at 2.02 Å, 1 F at 2.39 Å and 1 Mg at 2.43 Å, and 2 Mg atoms have moved 0.9 to 1.0 Å away from it.", "No run was made at a negative charge, since the search stops where PBEsol shows no level of the defect's own for more electrons, so such a state isn't ruled out.", "HSE06 often makes so wide a gap too narrow, by a few tenths of an eV or, in the widest, by over 2 eV, so levels may lie further from one edge or both than is given, and one just inside the true gap may be missed."]}, "run_times": {"this_property": ["Our DFT code, r²SCAN single point (8 atoms, 128 k-points): 5 s on 4 vCPUs (AMD EPYC).", "Our DFT code, HSE06 single point with band energies (8 atoms, 147 k-points, bands at 2 k-points): 20 s on 16 vCPUs (AMD EPYC).", "Our DFT code, r²SCAN single point with band energies (8 atoms, 243 k-points, bands at 4 k-points): 4 s on 4 vCPUs (AMD EPYC).", "Our DFT code, r²SCAN DFPT Γ-point phonons, permittivity and Born charges with their ground state (8 atoms, 200 k-points, further k-points of its own for the field's response): 12 s on 16 vCPUs (AMD EPYC).", "pydefect, finite-size charge corrections, 8 runs: 2 to 3 s each on 4 vCPUs, summing to 20 s.", "Its runs, timed or not, include those on the perfect crystal, and the semilocal search for the defect's structures."]}}